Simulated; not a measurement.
{"formula": "CsNiF3", "space_group": "R-3m", "property": "altermagnetism and spin splitting", "method": {"name": "r²SCAN+U (U = 2.4 eV on Ni)", "program": "dft", "known_error": "Its classing of a given order agreed with a second analysis for all 137 antiferromagnets in our tests, so it is as sure as the calculated order and structure."}, "notes": ["The remaining notes are on the crystal's structure and ground state.", "In our tests on five chlorides and bromides, the gap in r²SCAN with a U was up to 1.5 eV too narrow. We have tested no fluoride, whose gap may be several eV too narrow.", "r²SCAN+U can choose the wrong magnetic order, or give one to a crystal that really has none."], "values": {"is_altermagnet": false, "largest_spin_moment_within_a_sphere_μB": 1.75}, "measured": ["Measured on CsNiF3 (P63/mmc): ordered moment 2.26 μB (for Ni, neutron diffraction)."], "structure": {"cell": {"a": 6.149, "c": 22.292}, "sites": [["Cs", "3a", 0, 0, 0], ["Cs", "6c", 0, 0, 0.2147], ["Ni", "3b", 0, 0, 0.5], ["Ni", "6c", 0, 0, 0.3793], ["F", "9e", 0.5, 0, 0], ["F", "18h", 0.1421, 0.8579, 0.5595]], "relaxed_in": "r²SCAN+U (U = 2.4 eV on Ni)", "starting_structure": "a calculated one from the Materials Project"}, "ground_state": {"method": "r²SCAN+U", "program": "dft", "energy_above_hull_meV_per_atom": 0, "magnetic_order": "antiferromagnetic"}, "notes_on_the_results": {"notes": ["In the calculated order, spins are parallel out to 2.69 Å, and opposed in all of the Ni2–Ni2 pairs at 4.10 Å and in none at 5.38 Å. An element's sites are numbered as they come in the structure. The real crystal's pattern can be another.", "It isn't an altermagnet, since a translation takes one spin's atoms to the other's, which makes the two spins' bands the same at every k-point. None of the orders that were searched is one."]}}